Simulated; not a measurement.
{"formula": "La2RhPt6B", "space_group": "R-3m", "property": "electric field gradients and quadrupole couplings", "method": {"name": "r²SCAN", "program": "dft", "known_error": "These runs use's own PAW data, which differ from the ground state's."}, "notes": ["The gradients are for atoms at rest. Vzz is the tensor's principal value of largest size. A coupling is the size of eQVzz/h, for the isotope's tabulated quadrupole moment Q (Stone, IAEA, INDC(NDS)-0833, 2021).", "Spin–orbit coupling is left out, which can move the gradients at and beside Pt. In our tests it moved some heavy elements' by next to nothing, and Bi's in Bi₂Se₃ by over half.", "We haven't compared a gradient at Pt with measurement, so the known error doesn't cover it."], "caution": "Some of these results are doubtful; see the notes after them.", "values": {"sites": {"La": {"Vzz_1e21_V_per_m2": 5.48, "asymmetry": 0.0, "isotope": "139La", "quadrupole_coupling_size_MHz": 27.3, "highest_NQR_line_MHz": 5.85}, "Rh": {"Vzz_1e21_V_per_m2": -8.16, "asymmetry": 0.0}, "Pt": {"Vzz_1e21_V_per_m2": -24.6, "asymmetry": 0.29, "Vzz_axis": "towards a neighbouring B"}, "B": {"Vzz_1e21_V_per_m2": -0.02}}}, "structure": {"cell": {"a": 5.634, "c": 20.239}, "sites": [["La", "6c", 0, 0, 0.2899], ["Rh", "3a", 0, 0, 0], ["Pt", "18h", 0.1589, 0.8411, 0.1067], ["B", "3b", 0, 0, 0.5]], "relaxed_in": "r²SCAN", "starting_structure": "a calculated one from the Alexandria database"}, "ground_state": {"method": "r²SCAN", "program": "dft", "energy_above_hull_meV_per_atom": 92, "magnetic_order": "none"}, "notes_on_the_results": {"notes": ["By Löwdin's projections in the DFT code, Pt's d orbitals hold 8.92 electrons, and dxy + dx²−y² − (dxz + dyz)/2 − dz² is +0.26, with z along the axis of Vzz. These counts move charge from anions to cations, so they compare only between sites with like neighbours, and to about 0.03 electron. A positive imbalance makes Vzz more positive, but uneven p orbitals, which aren't counted, often outweigh it.", "The gradient at Pt is what is left of large parts that cancel.", "At La, Rh and B, a coarser mesh of k-points may change the gradient by up to a quarter, or by 0.04 × 10²¹ V/m² where it is small.", "At B the asymmetry comes out as 0.00, and 11B's coupling and highest NQR line as 0.017 and 0.008 MHz. Only Vzz is given as a value, and it shows only that the gradient is near zero, since in a metal so small a one may be mostly the k-mesh's noise."]}, "run_times": {"this_property": ["r²SCAN single point with electric field gradients (10 atoms, 2,560 k-points): 1.7 min on 4 vCPUs (Intel Xeon).", "r²SCAN single point with electric field gradients on a coarser k-mesh as a check (10 atoms, 1,372 k-points): 2.9 min on 4 vCPUs (Intel Xeon).", "r²SCAN single point (10 atoms, 675 k-points): 47 s on 4 vCPUs (Intel Xeon).", "Together these used 21 vCPU-minutes."]}}